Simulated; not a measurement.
{"fragment": "CH2OH", "formula": "CH3O", "face": "δ-Ni₂Si(100)", "about": "Part of a network of reactions for the thermal atomic layer deposition of Ni2Si on itself. The slab was cut from the crystal at rev-vdW-DF2's lattice (a = 5.016, b = 3.715, c = 7.040 Å), and is 6.9 Å thick, with its lowest 44% of atoms held and Ni outermost. In rev-vdW-DF2 it had the lowest surface energy, by only 1 to 3%, of 57 endings of 9 low-index faces that aren't polar, each in its smallest cell, at chemical potentials midway between those of the film's equilibria with its two neighbouring solids. In rev-vdW-DF2's tests of this slab with Cl, CO and an adatom, a finer k-mesh than the energies' moved an energy of adsorption by up to 0.007 eV (0.5%), a wider cell (where the site was the same) by 0.009 eV (0.7%), and more held layers by 0.07 eV (5.0%), where the percentages are of those energies' mean size. The film is taken to be this form of the crystal, though it may grow in another, or be amorphous.", "method": "Plane-wave PAW DFT. rev-vdW-DF2 made the structures and vibrations, from starts that learned potentials proposed, and r²SCAN+rVV10, optB88-vdW and RPBE are single points on those structures. optB88-vdW is close kin to rev-vdW-DF2, so their agreement shows little, and RPBE has no dispersion, so it binds large fragments too weakly. A star marks what is adsorbed. Each fragment is alone in its cell on a clean face, where a film that grows is crowded and rough. Energies are electronic, with no zero-point energy unless they say so. The slab is Ni48Si24, with its lowest 32 atoms held, in a cell of 1.05 nm² by 22.5 Å, with a dipole correction. Its k-mesh is 2×2 shifted for structures and 3×3 for energies, which are extrapolated from a Gaussian smearing of 0.2 eV. Each energy had a search for lower electronic states. rev-vdW-DF2's also tested for a magnet, and the other methods have spin only where it found one. Free molecules and solids were relaxed in rev-vdW-DF2 too, in cells and meshes of their own, and each method has one cutoff for them and the slab. Atoms count as bonded within 1.22 times the sum of their covalent radii plus 0.1 Å, and hollows of different stacking aren't told apart. Wavenumbers are with the slab held still, so by the reduced mass the stretch of a bond to one of its atoms is too low, by up to about half where that atom is much the lighter.", "search": "The learned potential PET-MAD relaxed 40 starts, which were made by docking it at random sites. It then tried 16 changes to the lowest. Another learned potential relaxed 96 more starts. DFT relaxed 5 of the proposed structures.", "known_errors": ["Against 9 binding energies of H, O and small molecules on Ru, Rh and Ir, derived from measurements, the mean absolute error was 0.33 eV (29% of the mean size) in rev-vdW-DF2, 0.49 (43%) in r²SCAN+rVV10, 0.33 (29%) in optB88-vdW and 0.29 (25%) in RPBE. In rev-vdW-DF2, all of them were too strong. RPBE's error is mostly that of NH₃ and two alkanes, which it binds too weakly or not at all. In rev-vdW-DF2, 7 differences between them of over 0.2 eV (0.61 on average) were 25% off, and 100% had the right sign. So rev-vdW-DF2 missed our pass mark (0.2 eV and 25%, with differences under 50% off and 85% right in sign). Trends between faces are barely tested. No measured case had a halogen, a precursor or a large ligand, or was on Mo or a compound.", "A random 75 early fragments were searched again, about three times as hard and from another seed. In rev-vdW-DF2 that found a state over 0.1 eV lower (3% of a mean formation energy) in 6 of them, by at most 0.8 eV. The larger ones among them had had about 50 to 65 starts on PET-MAD, where later ones have 112."], "formation_energy_eV": {"reaction": "CH4(g) + H2O(g) → CH2OH* + 1.5 H2(g)", "rev-vdW-DF2": 1.06, "r²SCAN+rVV10": 1.04, "optB88-vdW": 1.05, "RPBE": 1.79, "range": "0.75 eV, 61% of their mean size (0.02 eV without RPBE)", "signs": "agree"}, "in_rev-vdW-DF2": {"bonded": "C to 1 Ni; O to 1 Ni", "bonds_to_the_slab_Å": {"C1–Ni(s)": [1.97], "O4–Ni(s)": [2.07]}, "own_bonds_Å": {"C1–H2": 1.1, "C1–H3": 1.1, "C1–O4": 1.47, "O4–H5": 0.98}, "bader_charge_e": -0.2, "bader_charges_e": {"C1": 0.22, "H2": 0.03, "H3": 0.02, "O4": -1.03, "H5": 0.56}, "work_function_eV": {"clean": 4.95, "with_it": 4.64}, "d_band_centre_of_the_bonded_atoms_when_clean_eV": -1.33, "largest_move_of_a_slab_atom_Å": 0.31, "wavenumbers_cm-1": "100 160 191 289 448 527 625 807 1073 1139 1302 1395 2918 3033 3592", "poses_and_their_eV_above_it_on_the_structures_mesh": [["C to 1 Ni; O to 1 Ni", 0.0], ["C to 1 Si; O to 1 Ni", 0.01], ["C to 1 Ni; O to 1 Ni", 0.04], ["C to 2 Ni; H to 1 Ni", 0.23]], "structure_Å": "C1 0.00 0.00 1.71; H2 -0.86 -0.65 1.88; H3 0.73 -0.13 2.52; O4 -0.56 1.36 1.81; H5 0.18 1.98 1.91; Ni(s) 1.00 -0.43 0.07; Ni(s) -1.48 1.99 0.06"}, "run_times": ["a search for a fragment's poses with the learned potential PET-MAD (77 atoms): 189 s on 16 vCPUs (AMD EPYC).", "relaxations with a learned potential, and not DFT (77 atoms): 8 s on one shared H100.", "rev-vdW-DF2 relaxation of a slab, 6 runs (72 to 77 atoms): 23 to 136 s each on 16 vCPUs (AMD EPYC).", "rev-vdW-DF2 single point on a slab, with a search for lower electronic states, 4 runs (72 to 77 atoms): 21 to 313 s each on 16 vCPUs (AMD EPYC).", "r²SCAN+rVV10 single point on a slab, with a search for lower electronic states, 2 runs (72 to 77 atoms): 89 to 153 s each on 16 vCPUs (AMD EPYC).", "optB88-vdW single point on a slab, with a search for lower electronic states, 2 runs (72 to 77 atoms): 32 to 40 s each on 16 vCPUs (AMD EPYC).", "RPBE single point on a slab, with a search for lower electronic states, 2 runs (72 to 77 atoms): 26 to 36 s each on 16 vCPUs (AMD EPYC).", "rev-vdW-DF2 force constants of an adsorbate by finite differences in the DFT code (77 atoms): 604 s on 16 vCPUs (AMD EPYC)."]}